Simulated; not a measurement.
{"formula": "BaCa5Mg6", "space_group": "Cmmm", "property": "orbital make-up of the electronic states", "method": {"name": "r²SCAN, with Löwdin's projections of the states", "program": "our DFT code", "known_error": "In our tests on 61 crystals, our DFT code and VASP agreed within 0.05 eV on a centre and 1 point on a share nine times in ten, but another choice of orbitals often changes a share by 10 to 60% of itself, and typically moves a centre by 0.1 eV, or by 0.3 for an early metal's d and 0.7 for a metal's p."}, "notes": ["Our DFT code projects the states on free atoms' orbitals, made orthogonal by Löwdin's method, and our own script averages over energy, so counts and shares are approximate.", "A shell's centre is the mean energy of the middle 80% of its filled states, over all its element's atoms, and its marks are the means around their 10% and 90% points. Its count includes its share of the bonds, so a formally empty shell has one too.", "Energies are from the Fermi level, and states are counted down to −17 eV. A shell may have gaps between its marks, so its centre is a mean and needn't be a level. Weight in a distant band can pull a mark far out, and the centre too.", "Densities of states are of both spins, and are converged to about 5%, except beside narrow peaks and in dips. Those at the Fermi level are averaged over about 0.1 eV, so beside a steep edge they take in its tail.", "The empty d shells of Ba and Ca are projected on for the shares, and not for the counts.", "The d shells of Ba and Ca are wide enough to take in part of the neighbours' states, so their weight at the Fermi level can be too high.", "These states are calculated without spin–orbit coupling, which would split Ba 5p."], "caution": "Some of these results are doubtful; see the notes after them.", "structure": {"cell": {"a": 5.723, "b": 17.144, "c": 8.073}, "sites": [["Ba", "2a", 0, 0, 0], ["Ca", "2d", 0, 0, 0.5], ["Ca", "4i", 0, 0.3317, 0], ["Ca", "4j", 0, 0.3379, 0.5], ["Mg", "4l", 0, 0.5, 0.2618], ["Mg", "8n", 0, 0.1731, 0.2648]], "relaxed_in": "r²SCAN", "starting_structure": "a calculated one from the Alexandria database"}, "values": {"filled_shells": {"Ba 5p": {"electrons_per_atom": 6.0, "centre_eV": -13.9, "lower_mark_eV": -13.9, "upper_mark_eV": -13.9}}, "states_at_the_fermi_level_per_eV_per_atom": 0.84, "mean_states_per_eV_per_atom_in_ranges_from_the_fermi_level": {"−1.5 to 0 eV": 0.62, "−0.3 to 0 eV": 0.88, "0 to 0.3 eV": 0.77, "0 to 1.5 eV": 0.67}, "shares_at_the_fermi_level_percent": {"Ca 3d": 40, "Ba 5d": 14, "the rest": 45}, "states_at_the_fermi_level_per_eV_per_atom_of_its_element": {"Ba 5d": 1.45, "Ca 3d": 0.81}}, "ground_state": {"method": "r²SCAN", "program": "our DFT code", "energy_above_hull_meV_per_atom": 41, "magnetic_order": "none"}, "notes_on_the_results": {"notes": ["Within 1.5 eV of the Fermi level the density of states, per eV and atom and averaged over about 0.1 eV, is highest (0.94) at −0.30 eV. Within 1.5 eV of the Fermi level it is lowest (0.35) at the lower end of that range.", "The rest of the states lies in shells that aren't named, such as most elements' outer s, or in no orbital, as between the atoms. At the Fermi level it is so large that the named shells are a poor description. Most metals' empty p shells aren't projected on, so their neighbours' counts and shares take in part of that weight."]}, "run_times": {"this_property": ["Our DFT code, r²SCAN single point with density of states, 2 runs (12 atoms, 245 k-points, 1,152-point k-mesh for the density of states): 39 to 49 s each on 16 vCPUs (AMD EPYC).", "Of these, the runs added for the analysis of the shells (methods run: r²SCAN) used 10 vCPU-minutes.", "Of these, the runs added for the analysis of the Fermi level (methods run: r²SCAN) used 13 vCPU-minutes.", "A calculation may also rest on runs that weren't added for it."]}}